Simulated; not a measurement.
{"material": "amorphous As₄₀Ge₁₀Te₅₀", "nominal_atomic_percent": {"As": 40.0, "Ge": 10.0, "Te": 50.0}, "how_its_cells_were_made": "A learned potential (a NEP) cooled 6 melts of about 100 atoms (starting temperature 1200 K) at 0.7 K/ps, under 0.3 GPa, and another, PET-MAD, annealed them. VASP, in r²SCAN+rVV10 without spin, then relaxed each glass's atoms and volume at 0 K. The melts were cooled under a load, which was chosen to bring six trial glasses near their measured densities. So fast a quench leaves more disorder than a real glass has, and the composition may really crystallise or unmix.", "cell": "Number 5 of 6. One cell's values scatter about the glass's.", "atoms_in_the_cell": {"As": 40, "Ge": 10, "Te": 50}, "structure": {"method": "A learned potential's quench, last relaxed in r²SCAN+rVV10 by our DFT code.", "cubic_cell_side_angstrom": 14.722, "positions_angstrom": {"As": [[5.07, 13.72, 10.53], [4.66, 3.83, 5.43], [2.3, 3.2, 4.96], [8.33, 14.66, 8.44], [13.2, 4.8, 0.84], [0.89, 5.11, 13.04], [3.52, 0.91, 3.06], [7.16, 14.36, 14.45], [7.28, 3.1, 13.14], [6.1, 8.45, 11.07], [9.45, 10.9, 4.4], [3.58, 14.26, 5.18], [2.86, 14.7, 10.02], [14.09, 3.1, 13.01], [12.28, 11.21, 1.3], [0.72, 1.78, 14.65], [11.64, 2.0, 4.78], [13.16, 10.6, 13.75], [11.17, 3.42, 8.48], [6.18, 13.35, 1.76], [11.8, 14.39, 3.97], [3.81, 3.45, 11.79], [2.49, 1.35, 12.03], [2.31, 6.88, 5.56], [6.43, 7.05, 6.89], [12.88, 0.25, 10.79], [5.84, 0.02, 8.44], [1.82, 4.6, 10.72], [6.0, 0.91, 2.72], [2.14, 11.03, 9.56], [0.56, 2.45, 10.9], [8.75, 0.68, 10.73], [9.24, 1.69, 13.68], [7.8, 2.97, 10.64], [0.12, 6.66, 0.6], [10.41, 8.22, 9.63], [14.69, 10.98, 2.19], [6.69, 6.92, 4.39], [5.25, 10.21, 0.52], [3.49, 7.45, 13.35]], "Ge": [[12.97, 8.56, 4.25], [10.62, 11.73, 10.33], [13.4, 8.14, 13.84], [10.94, 1.77, 10.35], [0.23, 13.46, 2.04], [9.68, 4.42, 2.43], [8.62, 8.19, 2.51], [12.07, 6.91, 10.92], [9.21, 11.45, 14.5], [1.26, 10.67, 5.76]], "Te": [[11.55, 8.73, 1.98], [10.72, 3.45, 12.36], [3.91, 8.06, 1.17], [8.3, 5.99, 0.97], [3.03, 4.21, 14.27], [10.45, 13.0, 5.83], [4.41, 9.94, 12.7], [2.43, 1.38, 6.82], [5.81, 6.39, 12.71], [3.92, 8.0, 9.73], [7.7, 9.22, 0.09], [9.9, 2.0, 1.48], [14.38, 8.06, 11.34], [6.15, 0.15, 5.24], [4.21, 5.65, 7.36], [2.72, 13.9, 1.22], [5.33, 9.3, 4.18], [14.4, 14.47, 4.47], [1.44, 12.55, 7.54], [0.3, 3.34, 2.05], [1.59, 12.85, 11.39], [1.11, 8.48, 7.22], [4.79, 11.35, 9.36], [13.07, 4.83, 9.69], [12.01, 5.42, 3.13], [9.22, 1.77, 5.64], [13.46, 11.03, 4.94], [2.72, 11.23, 3.72], [11.3, 13.4, 12.21], [7.23, 12.34, 12.83], [0.99, 10.71, 14.37], [8.76, 12.91, 2.06], [11.22, 6.69, 13.4], [0.45, 7.62, 3.2], [12.62, 13.89, 8.36], [5.61, 2.5, 9.2], [12.8, 11.2, 9.08], [8.45, 12.06, 8.83], [4.69, 5.48, 3.41], [7.1, 10.9, 5.65], [10.06, 9.67, 11.79], [5.36, 1.34, 13.63], [0.77, 4.9, 6.31], [11.85, 7.27, 6.2], [8.17, 4.15, 4.59], [9.46, 8.86, 6.18], [8.39, 5.39, 7.5], [8.48, 6.5, 10.12], [13.03, 2.21, 7.08], [13.51, 14.7, 0.23]]}}, "density": {"method": "The volume that VASP's r²SCAN+rVV10 gave after the learned potential's quench.", "known_error": "It was about 4% under the measured density in 32 chalcogenide glasses and films.", "g_per_cm3": 5.26}, "thermal_conductivity": {"method": "Calculated by the harmonic theory of Allen and Feldman, in r²SCAN+rVV10 without spin, by our plane-wave PAW DFT code. That relaxed the cell's atoms again at its volume, to 0.003 eV/Å, and found its force constants by perturbation theory, at 300 eV and Γ. They were interpolated to 4×4×4 wavevectors, with the long-ranged forces of the Born charges. A mode's diffusivity sums its couplings to the others by the heat flux, and we gave that sum's delta function a Gaussian's standard deviation of 0.31 meV, which is four spacings of the lower half of the modes. The modes have Bose–Einstein statistics, and the structure is frozen at every temperature. Anharmonicity, the long free paths of sound waves, any electrons' heat and a film's interfaces are left out.", "known_error": "It usually reads low, and it failed its check on changes. For about 35 chalcogenide glasses and films at room temperature, it gave a median of about 0.75 of the measured value, and 0.6 to 1.15 for eight in ten. Most bulk selenides read about 0.7, as did Ge₂Sb₂Te₅, the best-measured film, while one laboratory's films and two Te-rich glasses mostly read high. It followed the changes among bulk Ge–Ga–Se glasses, but among like tellurides it did worse than assuming none. Other temperatures are unchecked, and many such glasses soften or crystallise below 600 K.", "at_300_k_w_per_m_k": 0.134, "along_x_y_and_z_at_300_k_w_per_m_k": [0.122, 0.155, 0.125], "by_temperature_w_per_m_k": {"100 K": 0.125, "150 K": 0.13, "200 K": 0.132, "250 K": 0.133, "300 K": 0.134, "400 K": 0.134, "500 K": 0.135, "600 K": 0.135}}, "dielectric_response": {"method": "Perturbation theory in r²SCAN+rVV10 by our DFT code, on one shifted k-point, with the ions' part from the harmonic modes at Γ. One soft mode can dominate that part in a cell.", "known_error": "These weren't checked against measurements, and defect levels in a quenched cell's gap can inflate them. In 99 chalcogenide cells the electronic constant was a median 6% above that of a method in VASP, and the static one 9%. In this cell, the program warned that the k-points may be too few for this response.", "electronic_dielectric_constant": 16.1, "static_dielectric_constant": 29.4, "mean_born_charges_e": {"As": 0.7, "Ge": 2.06, "Te": -0.98}}, "run_times": ["r²SCAN+rVV10 relaxation, perturbation theory with a field and Allen–Feldman sums in our DFT code (100 atoms): 1,170 s on 16 vCPUs (AMD EPYC)."]}